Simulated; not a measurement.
{"formula": "Mn4Cu2Ga3", "space_group": "P-6m2", "property": "relaxed structure and formation energy", "method": {"name": "r²SCAN", "program": "dft", "known_error": "On magnetic metals in our tests, it missed measured formation enthalpies by 0.08 eV per atom and volumes by 2% on average. Its competing phases and elements may have used any of our builds. Put on one zero, their energies agreed within 0.13 meV per atom in nine of ten, but about one magnetic run in fifty ended in another state."}, "notes": ["A learned potential took the relaxation's first steps, and DFT finished it. No distortion of lower symmetry was looked for, except any that an order of spins or orbitals brings, so the crystal may be unstable against one.", "The hull is built from a list of measured and predicted phases of these elements, in the same method. Most of those were relaxed by a learned potential and then loosely by DFT, which in a few left the potential's cell as it was.", "In our tests the cohesive energies of 22 transition metals missed by 0.4 eV per atom on average, and a compound carries its elements' errors in proportion.", "The states at the Fermi level are averaged over about 0.1 eV.", "A label such as Mn1 counts that element's sites, in the structure's order.", "The formation energy is relative to antiferromagnetic δ-Mn (lower in r²SCAN than its usual form), fcc Cu and α-Ga.", "Our list of phases has no other structure of this formula, so none was compared.", "The relaxed crystal is itself among the listed phases, one from the Materials Project.", "r²SCAN can give a metal moments that are too large, or that the real one lacks, and can choose the wrong order.", "r²SCAN's large moments on Mn made several metals' volumes over 5% too large in our tests."], "values": {"formation_energy_eV_per_atom": -0.164, "energy_above_hull_meV_per_atom": 39, "cohesive_energy_eV_per_atom": 3.41, "band_gap_eV": 0.0, "states_at_fermi_level_per_eV_per_atom": 0.44, "unenhanced_sommerfeld_coefficient_mJ_per_K2_per_mol_of_atoms": 1.05, "density_g_per_cm3": 7.34, "volume_Å3_per_atom": 13.97, "magnetic_order": "antiferromagnetic", "kind_of_order_is_decided_in_this_method": true, "net_moment_μB_per_formula_unit": 0.0, "dimensions_of_bonding": 3, "is_polar": false, "nearest_neighbours_Å": {"Cu–Ga": 2.44, "Mn–Ga": 2.44, "Mn–Mn": 2.67}, "neighbours": {"Mn1": "2 Mn at 2.68 and 2.72 Å, 6 Ga (3 at 2.78 and 3 at 2.79 Å) and 6 Cu (3 at 2.79 and 3 at 2.83 Å)", "Mn2 and Mn3": "5 Mn at 2.67 to 2.81 Å, 3 Cu at 2.74 to 2.78 Å and 6 Ga at 2.78 to 2.82 Å", "Mn4": "5 Ga (3 at 2.44, 1 at 2.71 and 1 at 2.72 Å) and 6 Mn (3 at 2.80 and 3 at 2.81 Å)", "Cu1 and Cu2": "5 Ga at 2.44 to 2.69 Å and 6 Mn at 2.78 to 2.79 Å", "Cu3": "5 Ga (3 at 2.44, 1 at 2.67 and 1 at 2.78 Å) and 6 Mn (3 at 2.74 and 3 at 2.83 Å)", "Ga1": "3 Cu at 2.44 Å and 8 Mn (2 at 2.72 and 6 at 2.78 Å)", "Ga2": "5 Cu (3 at 2.44 and 2 at 2.78 Å) and 6 Mn at 2.79 Å", "Ga3": "4 Cu (3 at 2.44 and 1 at 2.69 Å) and 7 Mn (1 at 2.71, 3 at 2.78 and 3 at 2.79 Å)", "Ga4": "9 Mn (3 at 2.44, 3 at 2.78 and 3 at 2.82 Å) and 2 Cu at 2.66 and 2.67 Å"}, "shortest_distances_of_other_pairs_Å": {"Ga–Ga": 3.61, "Cu–Cu": 3.7}, "lowest_mixture_of_other_formulas": [{"formula": "MnGa", "space_group": "P4/mmm", "share_of_atoms": 0.481, "formation_energy_eV_per_atom": -0.236, "structure_is_from": "the Materials Project"}, {"formula": "Mn2Cu3Ga", "space_group": "R-3m", "share_of_atoms": 0.444, "formation_energy_eV_per_atom": -0.174, "structure_is_from": "the Materials Project"}, {"formula": "Mn3Ga", "space_group": "I4/mmm", "share_of_atoms": 0.074, "formation_energy_eV_per_atom": -0.172, "structure_is_from": "the Materials Project"}], "energy_above_that_mixture_meV_per_atom": 39}, "structure": {"cell": {"a": 4.23, "c": 16.226}, "sites": [["Mn", "2g", 0, 0, 0.0837], ["Mn", "2g", 0, 0, 0.2487], ["Mn", "2g", 0, 0, 0.4178], ["Mn", "2h", "1/3", "2/3", 0.3325], ["Cu", "1c", "1/3", "2/3", 0], ["Cu", "1f", "2/3", "1/3", 0.5], ["Cu", "2i", "2/3", "1/3", 0.1716], ["Ga", "1d", "1/3", "2/3", 0.5], ["Ga", "1e", "2/3", "1/3", 0], ["Ga", "2h", "1/3", "2/3", 0.1655], ["Ga", "2i", "2/3", "1/3", 0.3361]], "relaxed_in": "r²SCAN", "before_relaxation": {"source": "a calculated one from the Alexandria database", "space_group": "P-6m2", "cell": {"a": 4.216, "c": 15.677}, "sites": [["Mn", "2g", 0, 0, 0.0863], ["Mn", "2g", 0, 0, 0.255], ["Mn", "2g", 0, 0, 0.4161], ["Mn", "2h", "1/3", "2/3", 0.3384], ["Cu", "1c", "1/3", "2/3", 0], ["Cu", "1f", "2/3", "1/3", 0.5], ["Cu", "2i", "2/3", "1/3", 0.1654], ["Ga", "1d", "1/3", "2/3", 0.5], ["Ga", "1e", "2/3", "1/3", 0], ["Ga", "2h", "1/3", "2/3", 0.1726], ["Ga", "2i", "2/3", "1/3", 0.3307]]}}, "run_times": {"relaxation_and_ground_state": ["The learned potential PET-OMat, first guess at the structure, which DFT may not use (18 atoms): 12 s on 4 vCPUs (Intel Xeon).", "r²SCAN single point (18 atoms, 72 k-points, spin-polarised): 53 s on 4 vCPUs (Intel Xeon).", "r²SCAN single point, 60 runs (spin-polarised): from 9 s (18 atoms, 243 k-points, light settings) to 3.3 min (36 atoms, 200 k-points, light settings) on 16 vCPUs, summing to 49 min.", "r²SCAN relaxation, 5 runs (spin-polarised): from 23 s (18 atoms, 432 k-points, 4 steps) to 3.1 min (36 atoms, 80 k-points, 6 steps) on 16 vCPUs, summing to 8.2 min.", "r²SCAN single point with band energies (36 atoms, 288 k-points, bands at 64 k-points, spin-polarised): 4.0 min on 16 vCPUs (Intel Xeon).", "Together these used 16 vCPU-hours."]}}